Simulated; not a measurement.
{"formula": "Au3Zn", "space_group": "I4_1/acd", "property": "orbital make-up of the electronic states", "method": {"name": "r²SCAN, with Löwdin's projections of the states", "program": "our DFT code", "known_error": "In our tests on 61 crystals, our DFT code and VASP agreed within 0.05 eV on a centre and 1 point on a share nine times in ten, but another choice of orbitals often changes a share by 10 to 60% of itself, and typically moves a centre by 0.1 eV, or by 0.3 for an early metal's d and 0.7 for a metal's p."}, "notes": ["Our DFT code projects the states on free atoms' orbitals, made orthogonal by Löwdin's method, and our own script averages over energy, so counts and shares are approximate.", "A shell's centre is the mean energy of the middle 80% of its filled states, over all its element's atoms, and its marks are the means around their 10% and 90% points. Its count includes its share of the bonds, so a formally empty shell has one too.", "In our tests against measurement (in arXiv:1505.05245 and arXiv:2007.11150), r²SCAN put the d states of Zn and Cd 1.6 to 3.2 eV too high.", "Energies are from the Fermi level, and states are counted down to −12 eV, or −17 for Zn 3d. A shell may have gaps between its marks, so its centre is a mean and needn't be a level. Weight in a distant band can pull a mark far out, and the centre too.", "Densities of states are of both spins, and are converged to about 5%, except beside narrow peaks and in dips. Those at the Fermi level are averaged over about 0.1 eV, so beside a steep edge they take in its tail.", "These states are calculated without spin–orbit coupling, which would split Au 5d."], "caution": "Some of these results are doubtful; see the notes after them.", "values": {"filled_shells": {"Au 5d": {"electrons_per_atom": 9.8, "centre_eV": -4.76, "lower_mark_eV": -6.8, "upper_mark_eV": -2.9}, "Zn 3d": {"electrons_per_atom": 10.0, "centre_eV": -7.78, "lower_mark_eV": -8.1, "upper_mark_eV": -6.6}}, "states_at_the_fermi_level_per_eV_per_atom": 0.2, "mean_states_per_eV_per_atom_in_ranges_from_the_fermi_level": {"−1.5 to 0 eV": 0.26, "−0.3 to 0 eV": 0.2, "0 to 0.3 eV": 0.22, "0 to 1.5 eV": 0.26}, "shares_at_the_fermi_level_percent": {"Au 5d": 20, "the rest": 80}, "states_at_the_fermi_level_per_eV_per_atom_of_its_element": {"Au 5d": 0.054, "Zn 3d": 0.003}}, "structure": {"origin_choice": 2, "cell": {"a": 5.67, "c": 33.104}, "sites": [["Au", "16d", 0, 0.25, 0.3155], ["Au", "16e", 0.2488, 0, 0.25], ["Au", "16f", 0.18, 0.43, 0.125], ["Zn", "16d", 0, 0.25, 0.0565]], "relaxed_in": "r²SCAN", "starting_structure": "a measured one from the Crystallography Open Database"}, "ground_state": {"method": "r²SCAN", "program": "our DFT code", "energy_above_hull_meV_per_atom": 0, "magnetic_order": "none"}, "notes_on_the_results": {"notes": ["Within 1.5 eV of the Fermi level the density of states, per eV and atom and averaged over about 0.1 eV, is highest (0.28) at +0.40 eV. Within 1.5 eV of the Fermi level it is lowest (0.18) at −0.05 eV.", "The rest of the states lies in shells that aren't named, such as most elements' outer s, or in no orbital, as between the atoms. At the Fermi level it is so large that the named shells are a poor description. Most metals' empty p shells aren't projected on, so their neighbours' counts and shares take in part of that weight."]}, "run_times": {"this_property": ["Our DFT code, r²SCAN single point with density of states (32 atoms, 7×7×7 k-mesh, 12×12×12 k-mesh for the density of states): 4.9 min on 16 vCPUs (Intel Xeon)."]}}